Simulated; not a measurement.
{"formula": "AgAsF6", "space_group": "R-3", "property": "Seebeck coefficient against doping and temperature", "of": {"carriers": "holes"}, "method": {"name": "Boltzmann equation at a constant relaxation time, on HSE06's bands with spin–orbit coupling, as our own script fitted them to its levels and r²SCAN's", "program": "The DFT code and BoltzTraP2 26.3.1", "known_error": "In our only tests with gaps over 1 eV in r²SCAN, on three oxides and TiCoSb, whose gaps reach 2.2 eV, it fell short of all 14 measured coefficients, typically by a third."}, "notes": ["BoltzTraP2 interpolated the bands from 91 k-points that symmetry leaves distinct, and misses further points near the edges by about 1 meV.", "Each mass is that of one parabolic band with as many holes and the same conductivity or Seebeck coefficient.", "The values without an axis are for grains of all orientations side by side.", "While one sign of carrier conducts, the coefficient depends on how the relaxation time changes with energy, and not on its length. The second set of values has scattering in proportion to the density of states, which in doped crystals missed measurements by more, nearly always falling short, and sometimes had the wrong sign.", "Doping only moves the Fermi level in the static crystal's bands, which is crude at 10²¹ per cm³. Phonon drag and polarons are left out, and whether the crystal can be so doped or so heated isn't calculated.", "The remaining notes are on the crystal's structure and ground state.", "r²SCAN puts Cu's and Ag's filled d levels too high, so such a compound's gap is typically 1 to 2 eV too narrow, and can close."], "caution": "Some of these results are doubtful; see the notes after them.", "values": {"net_doping_per_cm3": [1e+18, 1e+19, 1e+20, 1e+21], "seebeck_coefficient_microvolt_per_K": {"300 K": [883, 685, 486, 286], "600 K": [897, 698, 500, 300], "900 K": [901, 702, 504, 303]}, "seebeck_coefficient_with_scattering_by_density_of_states_microvolt_per_K": {"300 K": [883, 685, 486, 287], "600 K": [901, 702, 504, 304], "900 K": [904, 706, 507, 307]}, "seebeck_coefficient_by_axis_microvolt_per_K": {"a": {"300 K": [883, 685, 486, 286], "600 K": [899, 701, 502, 302], "900 K": [903, 705, 506, 306]}, "c": {"300 K": [883, 685, 486, 286], "600 K": [896, 697, 498, 298], "900 K": [899, 701, 502, 302]}}, "conductivity_over_relaxation_time_1e18_per_ohm_m_s": {"300 K": [0.00079, 0.0079, 0.078, 0.76], "600 K": [0.00044, 0.0044, 0.044, 0.42], "900 K": [0.0003, 0.003, 0.03, 0.29]}, "conductivity_over_relaxation_time_by_axis_1e18_per_ohm_m_s": {"a": {"300 K": [0.00047, 0.0047, 0.047, 0.46], "600 K": [0.00026, 0.0026, 0.026, 0.26], "900 K": [0.00018, 0.0018, 0.018, 0.18]}, "c": {"300 K": [0.0014, 0.014, 0.14, 1.4], "600 K": [0.00078, 0.0078, 0.078, 0.76], "900 K": [0.00053, 0.0053, 0.053, 0.51]}}, "fermi_level_below_the_valence_band_top_eV": {"300 K": [-0.23, -0.17, -0.11, -0.05], "600 K": [-0.49, -0.38, -0.26, -0.14], "900 K": [-0.76, -0.58, -0.41, -0.23]}, "conductivity_mass_in_electron_masses": {"300 K": [36, 36, 36, 37], "600 K": [65, 65, 65, 66], "900 K": [95, 95, 95, 97]}, "seebeck_mass_in_electron_masses": {"300 K": [20, 20, 20, 20], "600 K": [11, 11, 11, 11], "900 K": [7.8, 7.8, 7.8, 7.5]}, "highest_power_factor_over_relaxation_time_1e10_W_per_m_K2_s": {"300 K": 6.2, "600 K": 3.8, "900 K": 2.7}, "doping_at_that_power_factor_per_cm3": {"300 K": 1e+21, "600 K": 1e+21, "900 K": 1e+21}, "seebeck_coefficient_at_that_power_factor_microvolt_per_K": {"300 K": 286, "600 K": 300, "900 K": 303}, "gap_of_these_bands_eV": 4.39}, "structure": {"cell": {"a": 5.17, "c": 14.512}, "sites": [["Ag", "3a", 0, 0, 0], ["As", "3b", 0, 0, 0.5], ["F", "18f", 0.0377, 0.292, 0.4306]], "relaxed_in": "r²SCAN", "starting_structure": "a calculated one from the Alexandria database"}, "ground_state": {"method": "r²SCAN", "program": "dft", "energy_above_hull_meV_per_atom": 0, "magnetic_order": "none"}, "notes_on_the_results": {"notes": ["The holes are so heavy that they may hop rather than move in bands, which the calculation assumes.", "The bands are r²SCAN's, corrected by a fit to HSE06's own levels at 49 k-points. Near the edges the fit misses a point that is left out of it by about 1 meV, on average.", "The bands have a gap of 4.39 eV, against a gap of 2.80 eV in r²SCAN with spin–orbit coupling.", "Within 0.3 eV of their top, the valence bands have maxima at Γ (one valley, shared by 2 bands).", "The highest power factor is sought among the dopings of 10¹⁷ to 10²¹ per cm³ that give the coefficient the carriers' own sign, and leave the Fermi level within 0.5 eV of the gap. At 300, 600 and 900 K it is still rising at one of those limits."]}, "run_times": {"this_property": ["r²SCAN+SOC single point with band energies, 2 runs (8 atoms, 98 k-points): 9 s (bands at 60 k-points) and 9 s (bands at 56 k-points) on 16 vCPUs (AMD EPYC).", "r²SCAN+SOC single point with band energies, 3 runs (8 atoms, 98 k-points): from 13 s (bands at 3 k-points) to 16 s (bands at 10 k-points) on 4 vCPUs (Intel Xeon), summing to 43 s.", "Gaussian-process model of a hybrid's correction to the bands, 3 runs: 1 s each on 4 vCPUs (Intel Xeon), summing to 3 s.", "HSE06+SOC single point with band energies, 2 runs (8 atoms, 50 k-points, light settings): 56 s (bands at 17 k-points) and 61 s (bands at 22 k-points) on 16 vCPUs (AMD EPYC).", "BoltzTraP2, band interpolation and Boltzmann transport (8 atoms, 6 bands, 91 irreducible k-points): 7 s on 4 vCPUs (Intel Xeon).", "BoltzTraP2, band interpolation and search for valleys (8 atoms, 6 bands, 91 irreducible k-points): 3 s on 4 vCPUs (Intel Xeon).", "Together these used 40 vCPU-minutes."]}}